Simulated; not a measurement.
{"formula": "Li3N", "space_group": "P6/mmm", "property": "the gap in a hybrid that is tuned to an exact condition in this crystal", "method": {"name": "an optimally tuned hybrid, starting from the crystal as relaxed in r²SCAN", "program": "Our DFT code; Quantum ESPRESSO 7.5 and the patched development version 8.0dev_s227 for the tuning; Wannier90 4.0.3", "run_in": "an optimally tuned hybrid", "in_general": "It is a PBE-based variant of Wing et al.'s hybrid (arXiv:2012.03278). Exact exchange has a share 1/ε∞ at long range. At short range it is tuned until removing an electron from a valence Wannier function costs its level's depth. Elements beyond Ni bring spin–orbit coupling. On 16 simple solids' measured cells, ours missed measured gaps by 0.13 eV on average, 0.4 at worst, allowing for omitted zero-point motion. Quantum ESPRESSO gives the energies, Wannier90 the function, pydefect the images' term and our DFT code the bands. Our own scripts find the share and the function's level and spread, and take spin–orbit coupling and off-mesh edges from a simpler hybrid.", "caveats": ["With r²SCAN's permittivity in place of a hybrid's, this version's gaps lay 0.1 eV under the published method's on average in 16 solids, and 0.3 eV under at most."]}, "notes": ["The crystal as relaxed in r²SCAN was calculated, with no atom moved, in a hybrid based on PBE whose share of exact exchange changes smoothly with the distance between electrons, from one value to another, and is half-way at 1.3 Å. That distance, set by a range parameter of 0.2 per bohr, is held fixed. Quantum ESPRESSO and Wannier90 tuned the share, and our DFT code gave the bands.", "The share at short range was tuned on a Wannier function of the topmost isolated valence bands (3 per formula unit), the one whose mean level was highest in a first trial. Its centre is at N, and its spread is 1.75 Å²."], "values": {"band_gap_by_the_optimally_tuned_hybrid_in_eV": 2.33, "excess_of_the_least_direct_gap_over_the_band_gap_by_the_optimally_tuned_hybrid_in_eV": 0.21, "tuned_share_of_exact_exchange_at_short_range_in_%": 20.2, "spread_of_the_Wannier_function_that_it's_tuned_on_in_Å²": 1.75}, "structure": {"cell": {"a": 3.61, "c": 3.856}, "sites": [["Li", "1a", 0, 0, 0], ["Li", "2d", "1/3", "2/3", 0.5], ["N", "1b", 0, 0, 0.5]], "relaxed_in": "r²SCAN", "starting_structure": "a measured one from the Crystallography Open Database"}, "notes_on_the_results": {"notes": ["At long range the share is 19.6%, the inverse of the electronic permittivity, which by perturbation theory in r²SCAN is 5.11, the mean of the principal values 4.95, 5.20 and 5.20.", "In exact theory, taking an electron out of the highest filled level costs just that level's depth. A solid's bands are too spread out to show whether a hybrid obeys this, so it is asked of the function. In a cell of 48 atoms, with 0.50 eV added for the hole's periodic images, taking the electron out cost within 0.01 eV of the depth at a share of 20%, and 0.21 eV less than the depth at a share of 28%. A straight line through those gives the tuned share, 20.2%. An error of a tenth in the images' term would move that by 1.9 points.", "Band gap in the tuned hybrid, without spin–orbit coupling: 2.33 eV, indirect, from A to Γ. The least direct gap is 2.54 eV, at Γ."]}, "run_times": {"this_calculation": ["Our DFT code, r²SCAN DFPT permittivity and Born charges with their ground state (4 atoms, 448 k-points, 8×8×8 k-mesh for the field's response in a reduced basis): 33 s on 4 vCPUs (Intel Xeon).", "pydefect, image-charge correction: 2 s on 4 vCPUs (Intel Xeon).", "Our DFT code, PBE-based global hybrid single point with band energies (4 atoms, 448 k-points, bands at 4 k-points): 11 s on 16 vCPUs (AMD EPYC).", "Our DFT code, range-separated hybrid single point (4 atoms, 448 k-points): 3 s on 16 vCPUs (AMD EPYC)."]}}